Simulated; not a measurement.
{"formula": "V5Ru6Pd", "space_group": "Immm", "property": "electric field gradients and quadrupole couplings", "method": {"name": "r²SCAN", "program": "our DFT code", "known_error": "In our tests on 74 crystals, none a known magnet or with a U, 83 quadrupole couplings lay typically 10% from the measured ones, but small ones can be far off, and in four salts with nearly degenerate d orbitals Fe's Mössbauer splittings were mostly 1.6 to 3 times too large."}, "notes": ["The gradients are for atoms at rest. Vzz is the tensor's principal value of largest size. A coupling is the size of eQVzz/h, for the isotope's tabulated quadrupole moment Q (Stone, IAEA, INDC(NDS)-0833, 2021). A site's number counts its element's sites in the structure's order.", "The gradient at Pd is what is left of large parts that cancel. In our repeats of gradients over 0.3 × 10²¹ V/m² that passed our other checks, our DFT code's and VASP's sizes differed by over a quarter at 3 of 36 sites of Pd and 12 of 55 of Pt.", "The gradients are those of the magnetic state, whose order, uneven filling of the orbitals or slight distortion can give a site a gradient or an asymmetry that the structure's symmetry forbids. Where it makes a site's atoms differ, the largest is given. An NQR line leaves out the hyperfine field of that order, which would split it.", "The remaining notes are on the crystal's structure and ground state.", "r²SCAN can give a metal moments that are too large, or that the real one lacks, and can choose the wrong order."], "caution": "Some of these results are doubtful; see the notes after them.", "structure": {"cell": {"a": 4.174, "b": 6.287, "c": 12.404}, "sites": [["V", "2a", 0, 0, 0], ["V", "4i", 0, 0, 0.351], ["V", "4j", 0.5, 0, 0.1768], ["Ru", "4h", 0, 0.2784, 0.5], ["Ru", "8l", 0, 0.2315, 0.1715], ["Pd", "2d", 0.5, 0, 0.5]], "relaxed_in": "r²SCAN", "starting_structure": "a calculated one from the Alexandria database"}, "values": {"sites": {"V1": {"Vzz_1e21_V_per_m2": -3.16, "asymmetry": 0.16, "Vzz_axis": "along a", "isotope": "51V", "quadrupole_coupling_size_MHz": 3.97, "highest_NQR_line_MHz": 0.849}, "V2": {"Vzz_1e21_V_per_m2": -1.48, "asymmetry": 0.5, "Vzz_axis": "along c", "isotope": "51V", "quadrupole_coupling_size_MHz": 1.86, "highest_NQR_line_MHz": 0.388}, "V3": {"Vzz_1e21_V_per_m2": 0.36, "asymmetry": 0.66, "Vzz_axis": "along c", "isotope": "51V", "quadrupole_coupling_size_MHz": 0.459, "highest_NQR_line_MHz": 0.094}, "Ru1": {"Vzz_1e21_V_per_m2": 4.83, "asymmetry": 0.02, "isotope": "101Ru", "quadrupole_coupling_size_MHz": 53.8, "highest_NQR_line_MHz": 16.1}, "Ru2": {"Vzz_1e21_V_per_m2": 2.8, "asymmetry": 0.7, "isotope": "101Ru", "quadrupole_coupling_size_MHz": 31.1, "highest_NQR_line_MHz": 8.66}, "Pd": {"Vzz_1e21_V_per_m2": 1.41, "asymmetry": 0.74, "isotope": "105Pd", "quadrupole_coupling_size_MHz": 22.5, "highest_NQR_line_MHz": 6.21}}}, "ground_state": {"method": "r²SCAN", "program": "our DFT code", "energy_above_hull_meV_per_atom": 61, "magnetic_order": "ferromagnetic"}, "notes_on_the_results": {"notes": ["By Löwdin's projections, V1's d orbitals hold 3.80 electrons, and dxy + dx²−y² − (dxz + dyz)/2 − dz² is −0.14, with z along the axis of Vzz; V2's d orbitals hold 3.79 electrons, and dxy + dx²−y² − (dxz + dyz)/2 − dz² is −0.04, with z along the axis of Vzz; V3's d orbitals hold 3.79 electrons, and dxy + dx²−y² − (dxz + dyz)/2 − dz² is −0.03, with z along the axis of Vzz. These counts move charge from anions to cations, so they compare only between sites with like neighbours, and to about 0.03 electron. A positive imbalance makes Vzz more positive, but uneven p orbitals, which aren't counted, often outweigh it.", "At Ru1, Ru2 and Pd, a coarser mesh of k-points may change the gradient by up to a quarter, or by 0.04 × 10²¹ V/m² where it is small."]}, "run_times": {"this_property": ["Our DFT code, r²SCAN single point with electric field gradients, 2 runs (12 atoms, spin-polarised): 48 s (540 k-points) and 80 s (1,125 k-points) on 16 vCPUs (AMD EPYC).", "Our DFT code, r²SCAN single point (12 atoms, 540 k-points, spin-polarised): 51 s on 16 vCPUs (AMD EPYC).", "Together these used 48 vCPU-minutes."]}}